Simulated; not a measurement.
{"formula": "FeB", "space_group": "Cmcm", "property": "barrier to an atom's migration", "of": {"atom": "B", "mechanism": "interstitial", "path": "the easiest"}, "method": {"name": "r²SCAN in a supercell, on paths from nudged elastic bands in the learned potential PET-OMat", "program": "The DFT code, with UPET 0.3.1 and ASE 3.30 for the paths", "known_error": ""}, "notes": ["The barrier is the least energy, above the lowest form of one isolated interstitial, at which the hops that were found join into an endless path. The energy to make the interstitial, its binding to other defects, and zero-point motion are left out.", "The supercell has 64 atoms and repeats every 8.2 Å, with the crystal's lattice held. The interstitial is neutral, since the crystal is a metal.", "The potential's own figures, the hops' lengths and the size corrections come from structures that the learned potential PET-OMat relaxed and DFT didn't. The potential was trained on PBE.", "Each energy has its own size correction, for the strain between the defect and its periodic copies, which the potential finds in a cell of 320 atoms.", "PET-OMat takes no spins as input, and learned mostly from parallel ones.", "The search follows a limited number of forms and hops, and can miss a lower path.", "Fixed settings of the search for hops, unless a run says otherwise: BFGS relaxes the defect's forms to 0.015 eV/Å or for 150 steps, whichever comes first. Each hop is first relaxed halfway along, in up to 5 of the roomiest ways past the atoms in between. Only hops that may bear on a barrier, and a few more, get a band, by one of those ways. Another way gets one only if its middle lies below that band's top, so a lower way can be missed. A band starts with 5 to 9 images between its ends, and has springs of 1 eV/Å² and the improved tangent. FIRE moves it to 0.3 eV/Å or for 25 steps, and then, with its top image climbing and looser limits for the others, to 0.04 eV/Å or for 80 steps. A band that passes a resting place is split there. A top image that hasn't settled is then moved on its own, by BFGS. A hop is given up if its ends relax to other places, if over 0.12 eV/Å is left on its top image, or if an atom jumps over 2.2 Å between images. In a larger cell BFGS relaxes each form and saddle to 0.01 eV/Å or for 110 steps, with a saddle kept from moving along its unstable mode, or along its band if none is found. It counts as lost there if its fastest atom's distance to one of its 4 nearest neighbours changes by over 0.3 Å. Any band still running 120 minutes into the search is stopped, and so is any relaxation at 180 minutes.", "Fixed settings of the denser bands in PET-OMat: up to 12 hops that still have no saddle, and may decide the easiest path or the barrier that was asked for, get such bands from two starts, and keep the lower. Those have 7 to 35 images between their ends, whatever number the run has set, and springs of 5 eV/Å². FIRE moves them whole for up to 250 steps, and only then do their top images climb, by BFGS. They are given up 220 minutes into the search, and in this potential the search's other two limits on time are 180 minutes longer than usual.", "Fixed settings of DFT's correction of a hop: it takes up to 10 quasi-Newton steps, which start from the potential's force constants and move no atom over 0.2 Å. They end once the next is predicted to change the energy by under 0.02 eV, or 0.06 after the last that is allowed, and that change is added. A saddle whose first forces reach 0.15 eV/Å (rms) is also tested by a step off it, if any step is left.", "The remaining notes are on the crystal's structure and ground state.", "r²SCAN can give a metal moments that are too large, or that the real one lacks, and can choose the wrong order."], "values": {"barrier_eV": 1.28, "path_crosses_the_crystal": "along a", "hops_calculated_in_DFT": [{"between": "two like interstitial sites", "atoms_move_by_Å": [1.98, 1.98], "saddle_above_the_lowest_form_eV": 1.28}], "neighbours_of_the_atom_that_moves_farthest": {"at_the_limiting_saddle": "2 B at 1.72 to 1.95 Å and 4 Fe at 1.87 to 2.05 Å", "nearest_other_atom_there": "B at 2.01 Å", "nearest_B_when_it_is_on_its_lattice_site": "2 at 1.78 Å"}, "size_correction_in_the_barrier_eV": -0.15, "by_the_learned_potential_alone": {"barrier_eV": 1.59, "energies_along_the_limiting_hop_without_size_correction_eV": [0.0, 0.41, 1.31, 1.75, 1.28, 0.4, 0.0], "limiting_hop_bows_by_Å": 0.4}}, "structure": {"cell": {"a": 2.905, "b": 7.593, "c": 2.922}, "sites": [["Fe", "4c", 0, 0.1457, 0.25], ["B", "4c", 0, 0.4336, 0.25]], "relaxed_in": "r²SCAN", "starting_structure": "a calculated one from the Materials Project"}, "ground_state": {"method": "r²SCAN", "program": "dft", "energy_above_hull_meV_per_atom": 0, "magnetic_order": "ferromagnetic"}, "notes_on_the_results": {"notes": ["As the potential relaxes it, without DFT, the interstitial is at (0.00, 0.24, 0.75), with 4 Fe at 1.88 Å and 4 B at 1.89 to 1.95 Å.", "The supercell's net moment is 58.6 μB with the interstitial at rest, and 59.1 at the saddle. Each was started from one pattern of spins, and other states of the spins or orbitals, which weren't searched, could shift the barrier.", "On the potential's interstitial and saddle, r²SCAN found forces of 0.21 eV/Å (rms). Relaxing them in r²SCAN moved atoms by up to 0.08 Å. That took 1 step for the interstitial and 2 steps for the saddle.", "Of 22 candidate hops, the potential has a finished band for 21. The search dropped 1 of the 22 beforehand, for lying over about 5 eV halfway or for sliding to another resting place. With no correction for the cell's size, it has the limiting hop's top at 1.75 eV. The lowest hops that this calculation left to the potential are one of 2.06 Å along ⟨101⟩, with its top at 1.96 eV; one in which 2 atoms move together, by 2.45 and 1.98 Å, at 1.98 eV; one of 2.92 Å along c, at 2.17 eV.", "By the potential alone, on structures that it relaxed and with its size corrections, joining hops into one network in the ac plane takes 0.25 eV more than its own easiest path.", "Joining hops into one network in all three directions takes 1.95 eV without a size correction, by a calculation that rests partly on structures which only the potential relaxed.", "In the supercell the potential has 1.75 eV for the saddle that limits its own easiest path, and on the same structures, with no atom moved, a second potential, MACE-MPA-0, has 1.39 eV."]}, "run_times": {"this_property": ["The learned potential PET-OMat, relaxations and nudged elastic bands for an interstitial's hops, then single points of the smaller cell in MACE-MPA-0 (65 atoms, at least 21 paths, minima and saddles relaxed again with 321 atoms): 1.8 h on 16 vCPUs (Intel Xeon).", "The learned potential PET-OMat, finite-difference Hessian to precondition DFT's steps, 2 runs (65 atoms): 60 to 66 s each on 4 vCPUs (AMD EPYC).", "r²SCAN single point, 6 runs (65 atoms, 5×5×5 k-mesh, spin-polarised): 2.2 to 4.7 min each on 16 vCPUs (Intel Xeon), summing to 19 min.", "Together these used 33 vCPU-hours."]}}